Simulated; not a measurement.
{"formula": "Ag3BiCd2O6", "space_group": "C2/m", "property": "surface energy and work function", "of": {"face": "(1 1 0)", "terminations": ["O, with Cd at 0.18 Å beneath it as cut", "Ag, with O at 0.63 Å beneath it as cut"]}, "method": {"name": "r²SCAN on a slab", "program": "dft", "known_error": "In our r²SCAN tests, work functions were 0.2 eV too low on average and up to 0.7 (37 faces of 16 crystals), and five elements' mean surface energies within 21% of measurement; compounds' are untested."}, "notes": ["The surface stress is rough: in our test on one face of a metal, it went from 0.8 to 1.9 N/m with the mesh and the thickness.", "The cut breaks 10.3 Cd–O (2.31 Å) and 2.6 Ag–O (2.07 Å) bonds per nm², for the two new faces together.", "The slab's two sides differ, so its energy and stress are their means, and any pair of numbers is in the order of the terminations.", "The slab is bare and stoichiometric. A learned potential (PET-OMat) chose its cut and starting positions, from which r²SCAN relaxed it, with its middle held. A reconstruction may have been missed, and no other thickness was tried.", "The values leave out spin–orbit coupling.", "The remaining notes are on the crystal's structure and ground state.", "r²SCAN puts Cu's and Ag's filled d levels too high, so such a compound's gap is typically 0.8 to 1.5 eV too narrow, and can close."], "caution": "Some of these results are doubtful; see the notes after them.", "values": {"mean_surface_energy_J_per_m2": 0.88, "work_function_eV": [5.96, 4.61], "mean_tensile_surface_stress_averaged_over_directions_N_per_m": 0.2, "outer_atoms_move_out_from_slab_middle_A": [{"O": -0.09}, {"Ag": -1.08}]}, "structure": {"cell": {"a": 5.834, "b": 10.142, "c": 6.689, "beta": 107.87}, "sites": [["Ag", "2a", 0, 0, 0], ["Ag", "4g", 0, 0.3494, 0], ["Bi", "2d", 0, 0.5, 0.5], ["Cd", "4h", 0, 0.1669, 0.5], ["O", "4i", 0.1289, 0, 0.3252], ["O", "8j", 0.0926, 0.3454, 0.325]], "relaxed_in": "r²SCAN", "starting_structure": "a guess, made by putting other elements into another crystal's structure, and relaxing or resizing it with learned potentials", "slab": {"atoms": 36, "thickness_A": 14.6, "surface_cell": {"a": 5.85, "b": 6.69, "gamma": 98.8}}}, "ground_state": {"method": "r²SCAN", "program": "dft", "energy_above_hull_meV_per_atom": 0, "magnetic_order": "none"}, "notes_on_the_results": {"notes": ["Relaxing moves Ag atoms by up to 1.2 Å, so the values are of a face that has rearranged, and may no longer end as it was cut.", "Another cut of this face gives 0.83 J/m²."]}, "run_times": {"this_property": ["The learned potential PET-OMat, first guess at the structure, which DFT may not use (12 atoms): 8 s on 4 vCPUs (Intel Xeon).", "The learned potential PET-OMat, screening and relaxations of candidate slabs, 3 runs (at most 112 atoms): from 2.4 min (1 face) to 8.1 min (14 faces) on 16 vCPUs, summing to 13 min.", "r²SCAN relaxation in a fixed cell, 4 runs (cell with vacuum): from 58 s to 2.5 min (both of those: 36 atoms, 42 k-points, 5 steps) on 16 vCPUs (AMD EPYC), summing to 8.2 min.", "r²SCAN single point, 8 runs: from 46 s (12 atoms, 1,170 k-points) to 2.7 min (36 atoms, 90 k-points, cell with vacuum) on 16 vCPUs (AMD EPYC), summing to 13 min.", "r²SCAN single point with band energies, 2 runs (cell with vacuum): 88 s (36 atoms, 90 k-points, bands at 29 k-points) and 3.6 min (72 atoms, 45 k-points, bands at 17 k-points) on 16 vCPUs (AMD EPYC).", "Together these used 10 vCPU-hours.", "These runs were for 4 cuts of its faces together."]}}